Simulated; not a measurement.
{"formula": "CsCrN2", "space_group": "Fd-3m", "property": "band gap", "method": {"name": "HSE06, without phonons or spin–orbit coupling", "program": "dft", "known_error": "In our tests HSE06 and r²SCAN disagreed on which magnets are half-metals, as on Co₂MnSi and Co₂FeSi, and we have no test of one spin's gap against measurement."}, "notes": ["HSE06 exaggerates a metal's splitting of the spins, and can make a half-metal of one that really has no such gap, or no moments.", "The calculation keeps the crystal's symmetry, so it could miss a gap that needs orbitals or charges to order, or atoms to pair.", "The remaining notes are on the crystal's structure and ground state.", "r²SCAN can give a metal moments that are too large, or that the real one lacks, and can choose the wrong order."], "caution": "The crystal's structure or ground state is in some doubt; see the notes after the results.", "structure": {"origin_choice": 2, "cell": {"a": 8.196}, "sites": [["Cs", "8a", 0.125, 0.125, 0.125], ["Cr", "8b", 0.375, 0.375, 0.375], ["N", "16d", 0.5, 0.5, 0.5]], "relaxed_in": "r²SCAN", "starting_structure": "a calculated one, made by putting other elements into a structure from the Materials Project or the Crystallography Open Database and relaxing it with the learned potential PET-OMat"}, "values": {"band_gap_eV": 0.0, "gap_of_one_spin_eV": 3.04}, "ground_state": {"method": "r²SCAN", "program": "dft", "energy_above_hull_meV_per_atom": 0, "band_gap_eV": 0.0, "magnetic_order": "ferromagnetic"}, "notes_on_the_results": {"notes": ["It is a half-metal in HSE06: the minority spin has a gap of 3.04 eV, with the Fermi level about 2.0 eV above the gap's lower edge.", "In r²SCAN it isn't a half-metal.", "The remaining notes are on the crystal's structure and ground state.", "The Cr ions lie on a symmetry axis and, by a rough count from the net moment, may have their d level partly filled, and no run started from a Jahn–Teller distortion that alternates from ion to ion. So r²SCAN could have missed a gap that needs such a distortion, or an order of the orbitals or charges.", "Without a U, r²SCAN may turn an insulating nitride with moments into a metal: in our tests HSE06 opened a gap of over 0.3 eV in 12 of 40 such metals."]}, "run_times": {"this_property": ["HSE06 single point with band energies, 2 runs (8 atoms, 5×5×5 k-mesh, bands at 7 k-points, spin-polarised): 2.5 to 3.8 min each on 16 vCPUs (AMD EPYC).", "PBEsol+U single point, 4 runs (8 atoms, 16 k-points, spin-polarised): 3 to 4 s each on 4 vCPUs, summing to 15 s.", "PBEsol+U search for the lowest filling of the orbitals (8 atoms, 16 k-points, spin-polarised, light settings): 2 s on 4 vCPUs (Intel Xeon Platinum 8375C).", "Together these used 1.7 vCPU-hours."]}}